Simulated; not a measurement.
{"formula": "Sc2ZnAl2", "space_group": "P4/mbm", "property": "relaxed structure and formation energy", "method": {"name": "r²SCAN", "program": "dft", "known_error": "On alloys and other crystals with few anions or none in our tests, it missed measured formation enthalpies by 0.05 eV per atom and volumes by 1.5% on average. Its competing phases and elements may have used any of our builds. Put on one zero, their energies agreed within 0.13 meV per atom in nine of ten, but about one magnetic run in fifty ended in another state."}, "notes": ["A learned potential took the relaxation's first steps, and DFT finished it. No distortion of lower symmetry was looked for, except any that an order of spins or orbitals brings, so the crystal may be unstable against one.", "The hull is built from a list of measured and predicted phases of these elements, in the same method. Most of those were relaxed by a learned potential and then loosely by DFT, which in a few left the potential's cell as it was.", "In our tests the cohesive energies of 22 transition metals missed by 0.4 eV per atom on average, and a compound carries its elements' errors in proportion.", "The states at the Fermi level are averaged over about 0.1 eV.", "The formation energy is relative to hcp Sc (ferromagnetic in r²SCAN, unlike the real metal; the moments lower that metal by about 40 meV per Sc atom), hcp Zn and fcc Al.", "Our list of phases has no other structure of this formula, so none was compared."], "structure": {"cell": {"a": 6.563, "c": 4.417}, "sites": [["Sc", "4g", 0.1666, 0.6666, 0], ["Zn", "2b", 0, 0, 0.5], ["Al", "4h", 0.3615, 0.8615, 0.5]], "relaxed_in": "r²SCAN", "before_relaxation": {"source": "a calculated one from the Alexandria database", "space_group": "P4/mbm", "cell": {"a": 6.609, "c": 4.414}, "sites": [["Sc", "4g", 0.1666, 0.6666, 0], ["Zn", "2b", 0, 0, 0.5], ["Al", "4h", 0.362, 0.862, 0.5]]}}, "values": {"formation_energy_eV_per_atom": -0.422, "energy_above_hull_meV_per_atom": 63, "cohesive_energy_eV_per_atom": 3.76, "band_gap_eV": 0.0, "states_at_fermi_level_per_eV_per_atom": 0.38, "unenhanced_sommerfeld_coefficient_mJ_per_K2_per_mol_of_atoms": 0.9, "density_g_per_cm3": 3.65, "volume_Å3_per_atom": 19.02, "magnetic_order": "none", "dimensions_of_bonding": 3, "is_polar": false, "nearest_neighbours_Å": {"Zn–Al": 2.54, "Sc–Al": 2.85}, "neighbours": {"Sc": "6 Al (2 at 2.85 and 4 at 2.99 Å), 5 Sc (1 at 3.09 and 4 at 3.46 Å) and 4 Zn at 3.30 Å", "Zn": "4 Al at 2.54 Å and 8 Sc at 3.30 Å [cuboctahedron]", "Al": "2 Zn at 2.54 Å, 1 Al at 2.57 Å and 6 Sc (2 at 2.85 and 4 at 2.99 Å)"}, "lowest_mixture_of_other_formulas": [{"formula": "ScZnAl", "space_group": "P6_3mc", "share_of_atoms": 0.45, "formation_energy_eV_per_atom": -0.489, "structure_is_from": "our own calculations"}, {"formula": "Sc4ZnAl3", "space_group": "R-3m", "share_of_atoms": 0.4, "formation_energy_eV_per_atom": -0.463, "structure_is_from": "Alexandria"}, {"formula": "ScAl2", "space_group": "Fd-3m", "share_of_atoms": 0.15, "formation_energy_eV_per_atom": -0.53, "structure_is_from": "the Materials Project"}], "energy_above_that_mixture_meV_per_atom": 63}, "notes_on_the_results": {"notes": ["No lower state came from starting with parallel or opposed spins."]}, "run_times": {"relaxation_and_ground_state": ["The learned potential PET-MAD, first guess at the structure, which DFT may not use (10 atoms): 10 s on 4 vCPUs (AMD EPYC).", "r²SCAN single point, 10 runs (10 atoms): from 8 s (160 k-points, light settings) to 27 s (160 k-points, spin-polarised, light settings) on 4 vCPUs (Intel Xeon), summing to 2.6 min.", "r²SCAN single point, 3 runs (20 atoms, spin-polarised, light settings): from 7 s (96 k-points) to 14 s (100 k-points) on 16 vCPUs (Intel Xeon), summing to 32 s.", "r²SCAN relaxation (10 atoms, 192 k-points, 4 steps): 25 s on 4 vCPUs (Intel Xeon).", "r²SCAN relaxation (10 atoms, 448 k-points, 4 steps): 6 s on 16 vCPUs (Intel Xeon).", "r²SCAN single point with band energies (10 atoms, 216 k-points, bands at 127 k-points): 9 s on 16 vCPUs (Intel Xeon).", "Together these used 25 vCPU-minutes."]}}